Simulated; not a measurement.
{"formula": "HfTiS4", "space_group": "C2/m", "property": "spin–orbit splittings at the band edges", "method": {"name": "r²SCAN with spin–orbit coupling", "program": "dft", "known_error": "In our tests on 11 semiconductors with no atom heavier than tellurium, r²SCAN's split-off energies were typically 5% under the measured ones (in Carrier and Wei, arXiv:cond-mat/0403409), while its gaps are usually too narrow, and its spin splittings have had only one test against measurement (Sakano et al., arXiv:1205.3005)."}, "notes": ["The bands, and so the gap, were made self-consistent with spin–orbit coupling, with no atom moved.", "The crystal has an inversion, which with time reversal keeps every level twofold, so no band's spins are split."], "caution": "The crystal's structure or ground state is in some doubt; see the notes after the results.", "values": {"r²SCAN_gap_without_the_coupling_eV": 0.57, "r²SCAN_gap_with_the_coupling_eV": 0.55, "valence_top_at": "Γ", "conduction_bottom_at": "Γ", "valence_spin_splitting_meV": 0, "valence_spin_splitting_coefficient_α_eV_Å": 0, "conduction_spin_splitting_meV": 0, "conduction_spin_splitting_coefficient_α_eV_Å": 0}, "structure": {"cell": {"a": 13.117, "b": 3.528, "c": 6.107, "beta": 117.63}, "sites": [["Hf", "2a", 0, 0, 0], ["Ti", "2d", 0, 0.5, 0.5], ["S", "4i", 0.1209, 0, 0.7768], ["S", "4i", 0.3764, 0, 0.6996]], "relaxed_in": "r²SCAN+rVV10", "starting_structure": "a calculated one from the Alexandria database"}, "ground_state": {"method": "r²SCAN+rVV10", "program": "dft", "energy_above_hull_meV_per_atom": 18, "magnetic_order": "none"}, "notes_on_the_results": {"notes": ["Without the coupling, neither edge is a threefold level that lies clear of the other bands, so no split-off energy is given.", "The remaining notes are on the crystal's structure and ground state.", "At its size, the gap in r²SCAN+rVV10 is typically 20 to 40% too narrow, by our tests, and can be under half the real one."]}, "run_times": {"this_property": ["r²SCAN single point, 2 runs (6 atoms): 8 s (80 k-points) and 11 s (288 k-points) on 4 vCPUs (AMD EPYC).", "r²SCAN single point with band energies (6 atoms, 200 k-points, bands at 285 k-points): 8 s on 16 vCPUs (AMD EPYC).", "r²SCAN single point with band energies (6 atoms, 200 k-points, bands at 46 k-points): 15 s on 4 vCPUs (AMD EPYC).", "r²SCAN+SOC single point with band energies (6 atoms, 135 k-points, with a search for the band edges over many further k-points): 9 s on 16 vCPUs (AMD EPYC).", "Together these used 6.8 vCPU-minutes."]}}